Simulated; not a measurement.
{"formula": "Sr2IrCu3Sn4", "space_group": "P-4m2", "property": "Bader charges", "method": {"name": "r²SCAN, with Bader's analysis of the density", "program": "our DFT code", "known_error": "In our tests on over 100 crystals, our DFT code's and VASP's mean charges of an element differed by 0.01 e in the median, and by about 0.3 e at most, in perchlorates, where our DFT code's match a calculation with all the electrons."}, "notes": ["Sites are numbered by element in the order of the structure's list, and are given only where an element's atoms differ by 0.05 e or more.", "A Bader charge is not an oxidation state: in a salt it's usually smaller, and in an alloy it also counts how the atoms share the space.", "Our own script averages the atoms' charges, and gives any maximum of the density on a bond between two like atoms of a non-metal or metalloid to those atoms.", "Electrons between the atoms, as in an electride, count as an atom's unless the density has a maximum there.", "The values leave out spin–orbit coupling."], "structure": {"cell": {"a": 4.537, "c": 10.791}, "sites": [["Sr", "2g", 0, 0.5, 0.2431], ["Ir", "1a", 0, 0, 0], ["Cu", "1b", 0.5, 0.5, 0], ["Cu", "2g", 0, 0.5, 0.6339], ["Sn", "1c", 0.5, 0.5, 0.5], ["Sn", "1d", 0, 0, 0.5], ["Sn", "2g", 0, 0.5, 0.8757]], "relaxed_in": "r²SCAN", "starting_structure": "a calculated one from the Alexandria database"}, "values": {"mean_charges_e": {"Sr": 1.4, "Ir": -1.24, "Cu": -0.38, "Sn": -0.11}, "charges_of_unlike_sites_e": {"Cu1": -0.2, "Cu2": -0.46, "Sn1": -0.21, "Sn2": -0.22, "Sn3": -0.01}, "mean_basin_volumes_Å3": {"Sr": 19.3, "Ir": 26.6, "Cu": 18.2, "Sn": 25.6}}, "ground_state": {"method": "r²SCAN", "program": "our DFT code", "energy_above_hull_meV_per_atom": 58, "magnetic_order": "none"}, "run_times": {"this_property": ["Our DFT code, r²SCAN single point with Bader charges (10 atoms, 384 k-points): 49 s on 4 vCPUs (AMD EPYC)."]}}